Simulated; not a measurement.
{"formula": "C5H8NO4Tl", "space_group": "P2_1", "property": "effective masses", "method": {"name": "r²SCAN+rVV10 without spin–orbit coupling or phonons, as the bare bands' conductivity masses, averaged over each edge's carriers at 300 K", "program": "The DFT code and BoltzTraP2 26.3.1"}, "notes": ["The layers lie in the ab plane.", "A carrier's mass is the harmonic mean over directions.", "The distance to the next band is the least at one k-point, among the states within 0.1 eV of the edge.", "Spin–orbit coupling on its heavy atoms can change the masses markedly.", "Values are capped at 50 mₑ. A heavier mass is only rough, and the interpolation's noise can make it far too light.", "Coordinates of k are in the reciprocal axes of the conventional cell.", "The remaining notes are on the crystal's structure and ground state.", "The gap in r²SCAN+rVV10 is typically 20 to 30% too narrow, by our tests.", "With spin–orbit coupling a gap in r²SCAN+rVV10 is usually too narrow, so it needn't be nearer the real one than the gap without."], "caution": "Some of these results are doubtful; see the notes after them.", "structure": {"cell": {"a": 9.367, "b": 5.289, "c": 15.175, "beta": 104.97}, "sites": [["Tl", "2a", 0.1764, -0.0088, 0.0808], ["Tl", "2a", 0.3138, 0.5004, 0.9097], ["C", "2a", 0.0057, 0.4873, 0.2265], ["C", "2a", 0.0121, 0.7448, 0.2719], ["C", "2a", 0.0485, 0.9915, 0.8767], ["C", "2a", 0.0674, 0.7286, 0.3754], ["C", "2a", 0.226, 0.6287, 0.4045], ["C", "2a", 0.2895, 0.6764, 0.6245], ["C", "2a", 0.4395, 0.8018, 0.6322], ["C", "2a", 0.4509, 0.9975, 0.7877], ["C", "2a", 0.473, 0.3322, 0.2686], ["C", "2a", 0.4753, 0.4975, 0.1104], ["O", "2a", 0.0581, 0.7814, 0.9175], ["O", "2a", 0.0816, 0.1994, 0.9175], ["O", "2a", 0.1742, 0.8061, 0.5916], ["O", "2a", 0.2474, 0.3961, 0.4134], ["O", "2a", 0.2889, 0.455, 0.6528], ["O", "2a", 0.3264, 0.795, 0.4145], ["O", "2a", 0.3378, 0.457, 0.0838], ["O", "2a", 0.4441, 0.0444, 0.9427], ["N", "2a", 0.0648, 0.9827, 0.4166], ["N", "2a", 0.419, 0.0479, 0.5833], ["H", "2a", 0.0059, 0.1061, 0.5986], ["H", "2a", 0.0399, 0.5637, 0.5971], ["H", "2a", 0.0669, 0.8589, 0.7482], ["H", "2a", 0.0836, 0.8729, 0.2459], ["H", "2a", 0.0983, 0.3292, 0.7443], ["H", "2a", 0.1043, 0.9614, 0.4866], ["H", "2a", 0.1141, 0.3952, 0.2433], ["H", "2a", 0.1343, 0.1127, 0.3976], ["H", "2a", 0.3354, 0.9415, 0.7784], ["H", "2a", 0.3671, 0.0156, 0.5158], ["H", "2a", 0.3578, 0.1764, 0.6098], ["H", "2a", 0.3635, 0.407, 0.2667], ["H", "2a", 0.4468, 0.1953, 0.7652], ["H", "2a", 0.4562, 0.142, 0.2395], ["H", "2a", 0.4787, 0.6345, 0.4148], ["H", "2a", 0.5033, 0.6813, 0.598]], "relaxed_in": "r²SCAN+rVV10", "starting_structure": "a measured one from the Crystallography Open Database"}, "values": {"electron_mass_mₑ": 1.5, "electron_masses_by_direction_mₑ": {"along b": 0.9, "along a": 1.1, "normal to the ab plane": "over 50"}, "electron_mass_within_layers_mₑ": 0.99, "electron_density_of_states_mass_mₑ": 1.8, "effective_density_of_conduction_states_at_300_K_per_cm3": 6.1e+19, "conduction_bottom_at": "zone-boundary point k = (0.5, 0, 0)", "distance_to_the_next_conduction_band_eV": 0.33, "hole_mass_mₑ": 4.0, "hole_masses_by_direction_mₑ": {"along b": 1.9, "along a": 4.4, "normal to the ab plane": "over 50"}, "hole_mass_within_layers_mₑ": 2.7, "hole_density_of_states_mass_mₑ": 5.6, "effective_density_of_valence_states_at_300_K_per_cm3": 3.4e+20, "valence_top_at": "zone-boundary point k = (0, 0.5, 0)", "distance_to_the_next_valence_band_eV": 0.0}, "ground_state": {"method": "r²SCAN+rVV10", "program": "dft", "energy_above_hull_meV_per_atom": 94, "magnetic_order": "none"}, "notes_on_the_results": {"notes": ["Electrons, whose edge lies at the zone-boundary point k = (0.5, 0, 0): 0.90 mₑ along b, 1.11 along a and 100 normal to the ab plane, with a harmonic mean of 1.48. Within the layers the mass runs from 0.90 mₑ along b to 1.11 along a, with a harmonic mean of 0.99. Their density-of-states mass, with all bands and valleys, is 1.81 mₑ. At the edge's own wavevector, the next band lies 0.38 eV higher. Among the states within 0.1 eV of the edge, that vertical distance falls to about 0.33 eV.", "Holes, whose edge lies at the zone-boundary point k = (0, 0.5, 0): 1.94 mₑ along b, 4.41 along a and 1000 normal to the ab plane, with a harmonic mean of 4.04. Within the layers the mass runs from 1.94 mₑ along b to 4.41 along a, with a harmonic mean of 2.70. Their density-of-states mass, with all bands and valleys, is 5.64 mₑ. Two bands meet at the edge, to within 5 meV.", "The remaining notes are on the crystal's structure and ground state.", "The ground state's band edges weren't searched for again with spin–orbit coupling, so its gap with that may be too wide."], "on_the_method": {"known_error": "We have no test on bands as narrow as its holes', whose masses depend strongly on the functional, and whose real carriers often hop as small polarons."}}, "run_times": {"this_property": ["r²SCAN+rVV10 single point with band energies, 6 runs (76 atoms, 18 k-points): from 18 s (bands at 1 k-point) to 5.8 min (bands at 320 k-points) on 16 vCPUs (AMD EPYC), summing to 17 min.", "BoltzTraP2, band interpolation and Boltzmann transport (76 atoms, 6 bands, 417 irreducible k-points): 5 s on 4 vCPUs (AMD EPYC).", "Together these used 4.7 vCPU-hours."]}}